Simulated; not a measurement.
{"formula": "RuTe2", "space_group": "C2/m", "property": "relaxed structure and formation energy", "method": {"name": "r²SCAN+rVV10", "program": "dft", "known_error": "On layered crystals in our tests, it missed measured formation enthalpies by 0.08 eV per atom and volumes by 1.9% on average. Its competing phases and elements may have used any of our builds. Put on one zero, their energies agreed within 0.13 meV per atom in nine of ten, but about one magnetic run in fifty ended in another state."}, "notes": ["The values with spin–orbit coupling rest on a further run, with no atom moved. All the others leave it out.", "The hull is built from a list of measured and predicted phases of these elements, in the same method. Most of those were relaxed by a learned potential and then loosely by DFT, which in a few left the potential's cell as it was.", "In our tests the cohesive energies of 22 transition metals missed by 0.4 eV per atom on average, and a compound carries its elements' errors in proportion.", "The states at the Fermi level are averaged over about 0.1 eV.", "A label such as Te1 counts that element's sites, in the structure's order.", "The formation energy is relative to hcp Ru and trigonal Te.", "The list of phases keeps few compounds that are far from stable, so others may well be bound, and the lowest mixture would then be lower."], "values": {"formation_energy_eV_per_atom": -0.266, "energy_above_hull_meV_per_atom": 147, "cohesive_energy_eV_per_atom": 4.17, "band_gap_eV": 0.0, "states_at_fermi_level_per_eV_per_atom": 0.26, "unenhanced_sommerfeld_coefficient_mJ_per_K2_per_mol_of_atoms": 0.6, "density_g_per_cm3": 7.96, "volume_Å3_per_atom": 24.78, "magnetic_order": "none", "formation_energy_with_spin_orbit_eV_per_atom": -0.26, "band_gap_with_spin_orbit_eV": 0.0, "states_at_fermi_level_with_spin_orbit_per_eV_per_atom": 0.25, "dimensions_of_bonding": 2, "is_polar": false, "nearest_neighbours_Å": {"Ru–Te": 2.55}, "neighbours": {"Ru": "6 Te at 2.55 to 2.74 Å and 2 Ru at 3.04 Å [RuTe₆ octahedron, angles 78 to 109°]", "Te1": "3 Ru (2 at 2.67 and 1 at 2.74 Å)", "Te2": "3 Ru (1 at 2.55 and 2 at 2.66 Å)"}, "lowest_mixture_of_other_formulas": [{"formula": "Te", "share_of_atoms": 0.667}, {"formula": "Ru", "share_of_atoms": 0.333}], "energy_above_that_mixture_meV_per_atom": -266}, "measured": ["Measured on RuTe2 (phase not stated): band gap 0.25 eV.", "Measured on RuTe2 (phase not stated): band gap 0.25 eV (thermal gap).", "Measured on RuTe2 (pyrite, Pa-3): density 9.066 g/cm³.", "Measured on RuTe2 (pyrite type, Pa-3): formation enthalpy -179 kJ/mol (298 K).", "Measured on Te2Ru (Pnnm): volume 22.66 Å³/atom (diffraction)."], "structure": {"cell": {"a": 12.99, "b": 3.808, "c": 6.124, "beta": 101.1}, "sites": [["Ru", "4i", 0.2474, 0, 0.305], ["Te", "4i", 0.1487, 0, 0.8678], ["Te", "4i", 0.3909, 0, 0.6545]], "relaxed_in": "r²SCAN+rVV10", "before_relaxation": {"source": "a calculated one from the Alexandria database", "space_group": "C2/m", "cell": {"a": 13.136, "b": 3.852, "c": 6.168, "beta": 101.31}, "sites": [["Ru", "4i", 0.2471, 0, 0.3052], ["Te", "4i", 0.1502, 0, 0.8665], ["Te", "4i", 0.3906, 0, 0.6563]]}}, "notes_on_the_results": {"notes": ["DFT reaches this structure both by itself and after a learned potential has taken the relaxation's first steps. No distortion of lower symmetry was looked for, except any that an order of spins or orbitals brings, so the crystal may be unstable against one.", "Through its 6 Te, Ru shares edges with 6 Ru.", "The strongest bonds, judged by their lengths, form layers, and the shortest contact between those is Te–Te at 3.70 Å.", "The crystal lies 147 meV per atom above another structure of this formula, a measured one (COD 1528256) in space group Pnnm. That structure has a formation energy of −0.413 eV per atom and 22.9 Å³ per atom, and is listed with 6 atoms in its primitive cell. On its own mesh of k-points, that structure's gap is 0.6 eV in r²SCAN+rVV10 (a full calculation, which looks between those k-points, may find it up to 1 eV narrower, or closed).", "No lower state came from starting with parallel spins.", "It has no gap, as the valence and conduction bands overlap, by at least 0.69 eV.", "With spin–orbit coupling it has no gap, as the valence and conduction bands overlap by at least 0.44 eV. Without it there is none, as they overlap by at least 0.69 eV. The two overlaps come from different k-points, so a change in them needn't all be the coupling's."]}, "run_times": {"relaxation_and_ground_state": ["The learned potential PET-MAD, first guess at the structure, which DFT may not use (6 atoms): 11 s on 4 vCPUs (AMD EPYC).", "r²SCAN+rVV10 single point, 3 runs (6 atoms): from 10 s to 11 s (both of those: 72 k-points, spin-polarised) on 4 vCPUs (Intel Xeon), summing to 31 s.", "r²SCAN+rVV10 single point, 2 runs (6 atoms, 225 k-points, spin-polarised, light settings): 6 to 10 s each on 16 vCPUs (Intel Xeon).", "r²SCAN+rVV10 relaxation, 5 runs (6 atoms): from 5 s (120 k-points, 6 steps) to 25 s (640 k-points, 7 steps) on 16 vCPUs, summing to 83 s.", "r²SCAN+rVV10 single point with band energies, 2 runs (6 atoms, 288 k-points): 21 s (bands at 404 k-points) and 34 s (bands at 1,451 k-points) on 16 vCPUs (Intel Xeon).", "r²SCAN+rVV10 single point with band energies, 2 runs (6 atoms, 288 k-points): 14 s (bands at 19 k-points) and 16 s (bands at 11 k-points) on 4 vCPUs (Intel Xeon).", "r²SCAN+rVV10 single point with density of states (6 atoms, 128 k-points, 1,024-point k-mesh for the density of states): 8 s on 16 vCPUs (Intel Xeon).", "r²SCAN+rVV10+SOC single point with density of states (6 atoms, 128 k-points, 1,024-point k-mesh for the density of states): 65 s on 16 vCPUs (Intel Xeon).", "r²SCAN+rVV10+SOC single point with band energies (6 atoms, 128 k-points, bands at 14 k-points): 20 s on 16 vCPUs (Intel Xeon).", "Together these used 71 vCPU-minutes."]}}